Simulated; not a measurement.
{"material": "Y(0001) on Ti-ended Ti₅Si₃(10−11) (Mn₅Si₃ structure)", "family": "metal films on silicides and a germanide", "design": {"metal": "Y(0001)", "substrate": "Ti5Si3(10-11):Ti"}, "interface": "Y(0001) on Ti-ended Ti₅Si₃(10−11) (Mn₅Si₃ structure)", "metal_structure": "hcp", "model": "A clean film on a clean face, at 0 K. It is strained to a common cell with at least six of its atoms to a layer, and never to a smaller one or a multiple of that, even where the two lattices match, so it usually meets the face at many different sites. The work of adhesion is the work to part them, or twice the metal's surface energy if that is less. The contact angle follows from it by the Young–Dupré equation.", "method": "r²SCAN+rVV10 with PAW at 450 eV, in the DFT code. The learned potential PET-MAD searched for the face's reconstruction and the film's placing, and DFT relaxed the lowest that it found, with the ceramic's lower half held and the film's outer layers rigid. There is no dipole correction. Each material's crystal and surface energy, and an insulator's band edges, were calculated once beforehand, and aren't among this design's timed runs.", "check_against_measurements": {"summary": "No measurement of wetting was found for these crystals, so the values are unchecked. On insulating oxides and halides, the same method's changes were 0.73 J/m² off, against 0.84 for predicting none.", "properties": {}}, "warnings": ["This face's ending names its highest atoms, or an ionic crystal's highest cation, which needn't make up its whole outer plane.", "To fit the cell, the film is strained by over 7% in one direction, far more than a thick film would hold. The work to part is that strained film's, while the metal's surface energy, which sets the contact angle and caps the work of adhesion, is the unstrained one."], "work_of_adhesion_J_per_m2": 2.42, "work_to_part_J_per_m2": 2.93, "work_to_part_before_sides_relax_J_per_m2": 3.21, "work_to_part_by_PET_MAD_J_per_m2": 2.57, "given_back_as_sides_relax_J_per_m2": {"film": 0.18, "ceramic": 0.1}, "contact_angle_degrees": 0, "metal_surface_energy_J_per_m2": 1.21, "ceramic_surface_energy_mean_of_both_faces_J_per_m2": 2.6, "first_layer_above_highest_ceramic_atom_angstrom": 1.9, "first_layer_to_nearest_ceramic_atom": {"Y–Ti": {"least_angstrom": 2.86, "mean_angstrom": 3.0, "film_atoms": 10, "film_atoms_near_the_least": 10, "near_means_within_angstrom": 0.35}, "Y–Si": {"least_angstrom": 2.87, "mean_angstrom": 3.16, "film_atoms": 10, "film_atoms_near_the_least": 7, "near_means_within_angstrom": 0.35}}, "in_the_top_angstrom_of_a_cell_of_the_bare_face": "5 Ti and 2 Si", "area_angstrom2": 122.1, "film_principal_strains": [0.0851, -0.0338], "angle_as_laid_between_film_shortest_in_plane_bond_and_face_shortest_repeat_degrees": 0.0, "k_mesh": [4, 2, 1], "crystals": ["Ti₅Si₃ is indexed in P63/mcm, with a = 7.432 Å, c = 5.100 Å, as DFT relaxed it. It started from the Crystallography Open Database's entry 1541130, which PET-MAD relaxed first."], "structure_relaxed_by_PET_MAD": {"cell_angstrom": [[3.064, -6.771, 0.0], [14.963, 6.771, 0.0], [0.0, 0.0, 32.606]], "elements": ["Ti", "Ti", "Ti", "Ti", "Si", "Si", "Ti", "Ti", "Ti", "Ti", "Si", "Si", "Ti", "Ti", "Si", "Si", "Ti", "Ti", "Ti", "Ti", "Si", "Si", "Ti", "Ti", "Ti", "Ti", "Si", "Si", "Ti", "Ti", "Si", "Si", "Ti", "Ti", "Ti", "Ti", "Si", "Si", "Ti", "Ti", "Ti", "Ti", "Si", "Si", "Ti", "Ti", "Si", "Si", "Ti", "Ti", "Ti", "Ti", "Si", "Si", "Ti", "Ti", "Ti", "Ti", "Si", "Si", "Ti", "Ti", "Si", "Si", "Ti", "Ti", "Ti", "Ti", "Si", "Si", "Ti", "Ti", "Ti", "Ti", "Si", "Si", "Ti", "Ti", "Si", "Si", "Ti", "Ti", "Ti", "Ti", "Si", "Si", "Ti", "Ti", "Ti", "Ti", "Si", "Si", "Ti", "Ti", "Si", "Si", "Y", "Y", "Y", "Y", "Y", "Y", "Y", "Y", "Y", "Y", "Y", "Y", "Y", "Y", "Y", "Y", "Y", "Y", "Y", "Y", "Y", "Y", "Y", "Y", "Y", "Y", "Y", "Y", "Y", "Y", "Y", "Y", "Y", "Y", "Y", "Y", "Y", "Y", "Y", "Y"], "positions_angstrom": [[11.464, 4.1, 16.609], [5.282, -2.704, 16.646], [16.288, 3.987, 16.424], [10.325, -2.808, 16.381], [14.209, -0.156, 16.167], [5.096, -0.107, 16.427], [16.816, -0.365, 16.189], [7.816, -0.384, 16.324], [9.384, 2.099, 15.823], [3.282, -4.637, 15.571], [10.512, -0.264, 16.165], [1.33, -0.239, 15.93], [12.352, 1.597, 15.648], [6.24, -5.199, 15.616], [13.846, 3.758, 15.739], [7.744, -3.006, 15.623], [12.354, -1.586, 14.813], [3.298, -1.514, 14.819], [15.315, 1.838, 14.756], [6.242, 1.793, 14.913], [10.876, 3.274, 14.174], [4.922, -3.426, 14.149], [12.332, 5.456, 14.19], [6.308, -1.2, 14.275], [15.315, 4.882, 13.87], [9.344, -1.878, 13.903], [17.212, 0.494, 13.744], [8.21, 0.531, 13.868], [10.818, 0.756, 13.616], [1.793, 0.82, 13.518], [13.431, 0.392, 13.465], [4.386, 0.439, 13.45], [8.517, 2.866, 12.886], [2.574, -3.902, 12.82], [13.126, 2.87, 12.888], [7.158, -3.878, 12.87], [11.287, -1.442, 12.272], [2.279, -1.427, 12.258], [13.89, -1.849, 12.157], [4.879, -1.812, 12.155], [15.332, 0.829, 11.798], [6.338, 0.857, 11.85], [13.416, 5.191, 11.838], [7.461, -1.558, 11.881], [9.375, 0.18, 11.526], [0.372, 0.178, 11.478], [10.771, 2.393, 11.481], [4.823, -4.355, 11.439], [15.363, 3.892, 10.842], [9.413, -2.878, 10.842], [12.389, 0.508, 10.842], [3.375, 0.508, 10.842], [16.982, 1.991, 10.234], [7.968, 1.991, 10.234], [12.412, -2.539, 10.189], [3.399, -2.539, 10.189], [12.416, 3.558, 9.853], [6.466, -3.212, 9.853], [14.334, -0.794, 9.799], [5.32, -0.794, 9.799], [13.876, 6.239, 9.484], [7.926, -0.532, 9.484], [10.522, -0.913, 9.426], [1.508, -0.913, 9.426], [14.673, 1.546, 8.8], [5.66, 1.546, 8.8], [10.206, 1.57, 8.846], [4.256, -5.201, 8.846], [14.302, 3.977, 8.15], [8.352, -2.794, 8.15], [10.954, -3.182, 8.166], [1.94, -3.182, 8.166], [12.413, -0.475, 7.784], [3.4, -0.475, 7.784], [10.524, 3.932, 7.892], [4.575, -2.839, 7.892], [15.479, -1.081, 7.456], [6.465, -1.081, 7.456], [16.929, 1.095, 7.441], [7.916, 1.095, 7.441], [12.43, 2.54, 6.953], [6.48, -4.231, 6.953], [9.557, -0.859, 6.923], [0.543, -0.859, 6.923], [14.038, 0.689, 6.247], [5.025, 0.689, 6.247], [15.476, 2.793, 6.05], [6.462, 2.793, 6.05], [9.657, 2.32, 6.084], [3.708, -4.45, 6.084], [11.524, -2.214, 5.814], [2.51, -2.214, 5.814], [10.97, 4.899, 5.5], [5.021, -1.872, 5.5], [13.635, 4.437, 5.65], [7.685, -2.334, 5.65], [12.45, -8.002, 18.823], [10.924, -4.78, 18.696], [12.603, -1.357, 18.311], [14.361, -4.978, 18.6], [17.104, -1.696, 18.698], [18.698, 1.863, 18.454], [17.994, -4.999, 18.135], [20.912, -1.113, 18.268], [22.556, 2.338, 18.265], [24.071, -1.03, 19.027], [9.022, -3.41, 21.488], [10.69, -6.678, 21.649], [12.672, -3.383, 21.458], [14.268, -6.751, 21.492], [16.253, -3.511, 21.442], [18.38, 0.097, 21.48], [14.788, -0.044, 21.321], [19.762, -3.306, 21.12], [21.973, 0.131, 21.454], [20.347, 3.369, 21.363], [12.432, -7.983, 24.264], [10.9, -4.598, 24.264], [12.974, -1.212, 24.264], [14.506, -4.598, 24.264], [16.579, -1.212, 24.264], [18.653, 2.173, 24.264], [18.111, -4.598, 24.264], [20.185, -1.212, 24.264], [22.258, 2.173, 24.264], [23.79, -1.212, 24.264], [9.188, -3.469, 27.106], [10.72, -6.855, 27.106], [12.793, -3.469, 27.106], [14.325, -6.855, 27.106], [16.399, -3.469, 27.106], [18.472, -0.084, 27.106], [14.867, -0.084, 27.106], [20.004, -3.469, 27.106], [22.078, -0.084, 27.106], [20.546, 3.302, 27.106]]}, "structure_relaxed_by_DFT": {"cell_angstrom": [[3.064, -6.771, 0.0], [14.963, 6.771, 0.0], [0.0, 0.0, 32.606]], "elements": ["Ti", "Ti", "Ti", "Ti", "Si", "Si", "Ti", "Ti", "Ti", "Ti", "Si", "Si", "Ti", "Ti", "Si", "Si", "Ti", "Ti", "Ti", "Ti", "Si", "Si", "Ti", "Ti", "Ti", "Ti", "Si", "Si", "Ti", "Ti", "Si", "Si", "Ti", "Ti", "Ti", "Ti", "Si", "Si", "Ti", "Ti", "Ti", "Ti", "Si", "Si", "Ti", "Ti", "Si", "Si", "Ti", "Ti", "Ti", "Ti", "Si", "Si", "Ti", "Ti", "Ti", "Ti", "Si", "Si", "Ti", "Ti", "Si", "Si", "Ti", "Ti", "Ti", "Ti", "Si", "Si", "Ti", "Ti", "Ti", "Ti", "Si", "Si", "Ti", "Ti", "Si", "Si", "Ti", "Ti", "Ti", "Ti", "Si", "Si", "Ti", "Ti", "Ti", "Ti", "Si", "Si", "Ti", "Ti", "Si", "Si", "Y", "Y", "Y", "Y", "Y", "Y", "Y", "Y", "Y", "Y", "Y", "Y", "Y", "Y", "Y", "Y", "Y", "Y", "Y", "Y", "Y", "Y", "Y", "Y", "Y", "Y", "Y", "Y", "Y", "Y", "Y", "Y", "Y", "Y", "Y", "Y", "Y", "Y", "Y", "Y"], "positions_angstrom": [[11.418, 4.128, 16.561], [5.296, -2.711, 16.59], [16.347, 3.972, 16.354], [10.336, -2.832, 16.344], [14.142, -0.123, 16.109], [5.056, -0.118, 16.381], [16.781, -0.319, 16.173], [7.762, -0.371, 16.297], [9.376, 2.095, 15.777], [3.276, -4.687, 15.572], [10.5, -0.265, 16.159], [1.334, -0.25, 15.925], [12.313, 1.632, 15.595], [6.245, -5.165, 15.55], [13.876, 3.767, 15.82], [7.77, -2.99, 15.645], [12.327, -1.596, 14.756], [3.279, -1.53, 14.76], [15.311, 1.844, 14.717], [6.213, 1.786, 14.871], [10.835, 3.275, 14.126], [4.868, -3.441, 14.112], [12.325, 5.423, 14.196], [6.292, -1.222, 14.262], [15.284, 4.89, 13.832], [9.326, -1.878, 13.858], [17.193, 0.482, 13.725], [8.197, 0.536, 13.852], [10.807, 0.758, 13.597], [1.781, 0.805, 13.502], [13.435, 0.399, 13.497], [4.374, 0.439, 13.435], [8.501, 2.86, 12.855], [2.552, -3.908, 12.809], [13.112, 2.866, 12.862], [7.137, -3.879, 12.879], [11.28, -1.443, 12.269], [2.264, -1.434, 12.245], [13.883, -1.84, 12.151], [4.864, -1.811, 12.151], [15.33, 0.832, 11.803], [6.339, 0.849, 11.848], [13.417, 5.193, 11.848], [7.457, -1.566, 11.879], [9.365, 0.177, 11.52], [0.363, 0.179, 11.469], [10.779, 2.397, 11.488], [4.828, -4.351, 11.452], [15.363, 3.892, 10.842], [9.413, -2.878, 10.842], [12.389, 0.508, 10.842], [3.375, 0.508, 10.842], [16.982, 1.991, 10.234], [7.968, 1.991, 10.234], [12.412, -2.539, 10.189], [3.399, -2.539, 10.189], [12.416, 3.558, 9.853], [6.466, -3.212, 9.853], [14.334, -0.794, 9.799], [5.32, -0.794, 9.799], [13.876, 6.239, 9.484], [7.926, -0.532, 9.484], [10.522, -0.913, 9.426], [1.508, -0.913, 9.426], [14.673, 1.546, 8.8], [5.66, 1.546, 8.8], [10.206, 1.57, 8.846], [4.256, -5.201, 8.846], [14.302, 3.977, 8.15], [8.352, -2.794, 8.15], [10.954, -3.182, 8.166], [1.94, -3.182, 8.166], [12.413, -0.475, 7.784], [3.4, -0.475, 7.784], [10.524, 3.932, 7.892], [4.575, -2.839, 7.892], [15.479, -1.081, 7.456], [6.465, -1.081, 7.456], [16.929, 1.095, 7.441], [7.916, 1.095, 7.441], [12.43, 2.54, 6.953], [6.48, -4.231, 6.953], [9.557, -0.859, 6.923], [0.543, -0.859, 6.923], [14.038, 0.689, 6.247], [5.025, 0.689, 6.247], [15.476, 2.793, 6.05], [6.462, 2.793, 6.05], [9.657, 2.32, 6.084], [3.708, -4.45, 6.084], [11.524, -2.214, 5.814], [2.51, -2.214, 5.814], [10.97, 4.899, 5.5], [5.021, -1.872, 5.5], [13.635, 4.437, 5.65], [7.685, -2.334, 5.65], [12.424, -8.055, 18.749], [10.992, -4.807, 18.663], [12.594, -1.347, 18.273], [14.462, -4.975, 18.568], [17.156, -1.724, 18.663], [18.686, 1.896, 18.44], [18.035, -4.952, 18.059], [20.922, -1.108, 18.247], [22.575, 2.332, 18.196], [24.074, -1.007, 19.02], [9.011, -3.434, 21.384], [10.702, -6.671, 21.599], [12.69, -3.388, 21.385], [14.256, -6.77, 21.396], [16.266, -3.549, 21.401], [18.381, 0.081, 21.419], [14.775, -0.062, 21.18], [19.761, -3.322, 21.055], [21.967, 0.148, 21.371], [20.336, 3.368, 21.282], [12.433, -8.015, 24.182], [10.901, -4.629, 24.182], [12.975, -1.244, 24.182], [14.507, -4.629, 24.182], [16.58, -1.244, 24.182], [18.654, 2.142, 24.182], [18.112, -4.629, 24.182], [20.186, -1.244, 24.182], [22.259, 2.142, 24.182], [23.791, -1.244, 24.182], [9.189, -3.501, 27.024], [10.721, -6.886, 27.024], [12.794, -3.501, 27.024], [14.326, -6.886, 27.024], [16.4, -3.501, 27.024], [18.473, -0.115, 27.024], [14.868, -0.115, 27.024], [20.005, -3.501, 27.024], [22.079, -0.115, 27.024], [20.547, 3.27, 27.024]]}, "work_of_adhesion_is_capped": "The calculated work to part is larger than the metal's own work of cohesion, so the work of adhesion is the latter. The work to part is the interface's, and a margin of under about 0.1 J/m² doesn't settle which would break first.", "run_times": ["search of a film's placings with PET-MAD (136 atoms): 136 s on 16 vCPUs (AMD EPYC).", "r²SCAN+rVV10 relaxation of a slab, 5 runs (40 to 136 atoms): 55 to 883 s each on 16 vCPUs (AMD EPYC, Intel Xeon)."]}